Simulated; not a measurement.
{"formula": "USnTe", "space_group": "P4/nmm", "property": "optical response and colour of a metal", "method": {"name": "r²SCAN+rVV10", "program": "dft", "known_error": "In our tests on 21 metals, its reflectance near 633 nm missed the measured one by 4 percentage points in the median, but by 19 to 28 in copper, TiN and AuAl₂, and in an earlier test by 38 in VN."}, "notes": ["The spectrum is that of independent particles, without local fields or spin–orbit coupling. The free electrons' damping isn't calculated, but taken as 0.1 eV. The transitions between bands are smeared by 0.1 eV, and their lifetimes, which would smooth peaks and dips, are left out.", "A reflectance is a flat surface's at normal incidence, and the colour is that of its mirror reflection in daylight. They and ε are means over polarisations. The film is free-standing and has that mean ε, and the sunlight is AM1.5G. The sphere is far smaller than the wavelength, and a value for a range is a mean over photon energy. The dip is the lowest clear local minimum from 390 to 750 nm, and its place is only rough.", "The lowest plasmon is taken as the first energy at which ε₁ rises through zero with an ε₂ under 2, or under 5 if that zero is sharp. The strongest peak of energy loss can lie far higher. Over 8 eV ε₁ often grazes zero, so the plasmon can be many eV wide, and another zero could have counted. Its energy hasn't been tested against measurement.", "The remaining notes are on the crystal's structure and ground state.", "A partly filled 5f shell has several states in r²SCAN, and a calculation can end in one that is up to 0.1 eV per atom above the lowest, with another gap and another ranking of the magnetic orders. In our tests, r²SCAN's volumes for metals with moments on uranium ran from 4% too small to 7% too large.", "DFT can miss strong correlation in the 5f bands of uranium, so the real states at the Fermi level may be quite different.", "r²SCAN+rVV10 can give a metal moments that are too large, or that the real one lacks, and can choose the wrong order."], "caution": "The crystal's structure or ground state is in some doubt; see the notes after the results.", "structure": {"origin_choice": 2, "cell": {"a": 4.267, "c": 9.326}, "sites": [["U", "2c", 0.25, 0.25, 0.2755], ["Sn", "2a", 0.75, 0.25, 0], ["Te", "2c", 0.25, 0.25, 0.6284]], "relaxed_in": "r²SCAN+rVV10", "starting_structure": "a measured one from the Crystallography Open Database"}, "values": {"unscreened_plasma_energy_of_free_electrons_eV": 2.17, "least_unscreened_plasma_energy_over_polarisations_eV": 1.0, "polarisation_of_plasmon_and_onset": "across c", "lowest_plasmon_eV": 15.92, "interband_onset_eV": null, "reflectance_percent": {"450 nm": 36, "550 nm": 34, "633 nm": 40, "650 nm": 42}, "permittivity_at_633_nm": {"ε1": 3.4, "ε2": 9.7}, "dip_in_reflectance": {"wavelength_nm": 540, "reflectance_percent": 34}, "interband_ε2": {"0.5 eV": 48, "0.75 eV": 56, "1 eV": 23, "1.25 eV": 18, "1.5 eV": 14, "2 eV": 9.4, "3 eV": 11, "5 eV": 10}, "colour_CIELAB": {"L*": 66, "a*": 5, "b*": -1, "C*": 5}, "sunlight_absorbed_by_an_opaque_piece_percent": 53, "daylight_through_a_10_nm_film_percent": 43, "width_of_hyperbolic_range_eV": 0.0, "absorption_of_a_small_sphere_in_water_um2_per_um3": {"400 to 700 nm": 15, "700 to 1350 nm": 7.0}, "mean_interband_ε2_from_800_to_2500_nm": 31}, "ground_state": {"method": "r²SCAN+rVV10", "program": "dft", "energy_above_hull_meV_per_atom": 0, "magnetic_order": "antiferromagnetic"}, "notes_on_the_results": {"notes": ["The free electrons' plasma energy is 2.17 eV (2.6 across c and 1.0 along c). The plasmon is given for light polarised across c, where the crystal conducts best. That polarisation's ε₁ first rises through zero at 0.26 eV, but with an ε₂ of 104 that is too damped to count as a plasmon. The lowest zero that is sharp, or has little loss, is the plasmon at 15.92 eV.", "Up to 8 eV, the mean ε₂ of the transitions between bands has a local peak of 14 at 4.2 eV. For light polarised across c, the ε₂ of the transitions between bands is already over 1 at 0.3 eV, the lowest energy that is looked at, so no onset is given. A clear window, in which it stays under 1 just above the plasmon, is looked for only where the plasmon lies under 5 eV.", "At 633 nm, by axis, ε is −0.43 + 8.5i across c and 11 + 12i along c.", "Between 0.5 and 5 eV, a small sphere of it in water absorbs with its most prominent peak at 2.00 eV, where its cross-section for each volume is 17 μm² per μm³ and ε is 0.19 + 8.1i for the polarisation that absorbs most. By 5 eV that cross-section has risen further, to 51. The sphere's plasmon needs ε₁ near −3.5 and a small ε₂.", "From 0.70 eV to 1.98 eV, ε₁ is negative for one polarisation and positive for another, and that is the widest of several such stretches. But to count as hyperbolic it has to be larger in size than ε₂ in both, and no such range is 0.05 eV wide. Within that stretch it comes nearest at 0.96 eV, where ε is −20 + 34i across c and 9.3 + 10i along c.", "These are the figures of the magnetic order that is given, and can change much with that order. The plasma energy and colour can be far off if the moments are false. Correlation, which makes the electrons of a narrow f band heavier, is left out, so the real plasma energies are probably lower. r²SCAN+rVV10 misplaces the f levels of uranium, so the transitions from or to them are unreliable.", "The remaining notes are on the crystal's structure and ground state.", "The ground state's moments on uranium are the spins alone, without the orbital moments that spin–orbit coupling brings. The real moments on uranium, and their order, may be quite different, and in many such metals they vanish."]}, "run_times": {"this_property": ["r²SCAN+rVV10 single point with independent-particle optics (12 atoms, 256 k-points, 141 empty bands, spin-polarised): 2.3 h on 16 vCPUs (AMD EPYC)."]}}